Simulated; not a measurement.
{"formula": "Sc4AsTe2Se", "space_group": "P2/m", "property": "relaxed structure and formation energy", "method": {"name": "r²SCAN", "program": "dft", "known_error": "On compounds other than oxides and halides in our tests, it missed measured formation enthalpies by 0.06 eV per atom and volumes by 1.6% on average. Its competing phases and elements may have used any of our builds. Put on one zero, their energies agreed within 0.13 meV per atom in nine of ten, but about one magnetic run in fifty ended in another state."}, "notes": ["A learned potential took the relaxation's first steps, and DFT finished it. No distortion of lower symmetry was looked for, except any that an order of spins or orbitals brings, so the crystal may be unstable against one.", "The values with spin–orbit coupling rest on a further run, with no atom moved. All the others leave it out.", "The hull is built from a list of measured and predicted phases of these elements, in the same method. Most of those were relaxed by a learned potential and then loosely by DFT, which in a few left the potential's cell as it was.", "In our tests the cohesive energies of 22 transition metals missed by 0.4 eV per atom on average, and a compound carries its elements' errors in proportion.", "The states at the Fermi level are averaged over about 0.1 eV.", "A label such as Sc1 counts that element's sites, in the structure's order.", "Our list of phases has no other structure of this formula, so none was compared."], "values": {"formation_energy_eV_per_atom": -1.539, "energy_above_hull_meV_per_atom": 40, "cohesive_energy_eV_per_atom": 4.8, "band_gap_eV": 0.0, "states_at_fermi_level_per_eV_per_atom": 0.49, "unenhanced_sommerfeld_coefficient_mJ_per_K2_per_mol_of_atoms": 1.15, "density_g_per_cm3": 5.34, "volume_Å3_per_atom": 22.91, "magnetic_order": "none", "formation_energy_with_spin_orbit_eV_per_atom": -1.534, "band_gap_with_spin_orbit_eV": 0.0, "states_at_fermi_level_with_spin_orbit_per_eV_per_atom": 0.49, "dimensions_of_bonding": 3, "is_polar": false, "nearest_neighbours_Å": {"Sc–As": 2.66, "Sc–Se": 2.72, "Sc–Te": 2.96}, "neighbours": {"Sc1": "1 As at 2.66 Å, 2 Se at 2.72 Å, 3 Te (2 at 2.98 and 1 at 3.03 Å) and 3 Sc (2 at 3.65 and 1 at 3.72 Å) [ScAsSe₂Te₃ octahedron, angles 83 to 95°]", "Sc2": "2 As at 2.68 Å, 1 Se at 2.74 Å, 3 Te (1 at 2.96 and 2 at 3.02 Å) and 3 Sc (1 at 3.59 and 2 at 3.65 Å) [ScAs₂SeTe₃ octahedron, angles 83 to 96°]", "As": "6 Sc (2 at 2.66 and 4 at 2.68 Å)", "Te1": "6 Sc (2 at 2.96 and 4 at 2.98 Å)", "Te2": "6 Sc (4 at 3.02 and 2 at 3.03 Å)", "Se": "6 Sc (4 at 2.72 and 2 at 2.74 Å)"}, "lowest_mixture_of_other_formulas": [{"formula": "Sc2AsTe", "space_group": "P6_3/mmc", "share_of_atoms": 0.5, "formation_energy_eV_per_atom": -1.547, "structure_is_by_analogy": true}, {"formula": "Sc2TeSe", "space_group": "P6_3/mmc", "share_of_atoms": 0.5, "formation_energy_eV_per_atom": -1.611, "structure_is_by_analogy": true}], "energy_above_that_mixture_meV_per_atom": 40}, "structure": {"cell": {"a": 6.899, "b": 3.982, "c": 7.055, "beta": 108.99}, "sites": [["Sc", "2m", 0.2556, 0, 0.7871], ["Sc", "2n", 0.2305, 0.5, 0.212], ["As", "1a", 0, 0, 0], ["Te", "1f", 0, 0.5, 0.5], ["Te", "1g", 0.5, 0, 0.5], ["Se", "1e", 0.5, 0.5, 0]], "relaxed_in": "r²SCAN", "before_relaxation": {"source": "a calculated one from the Alexandria database", "space_group": "P2/m", "cell": {"a": 6.905, "b": 3.992, "c": 7.072, "beta": 109.01}, "sites": [["Sc", "2m", 0.2569, 0, 0.7874], ["Sc", "2n", 0.2314, 0.5, 0.2124], ["As", "1a", 0, 0, 0], ["Te", "1f", 0, 0.5, 0.5], ["Te", "1g", 0.5, 0, 0.5], ["Se", "1e", 0.5, 0.5, 0]]}}, "notes_on_the_results": {"notes": ["Through its 1 As, 3 Te and 2 Se, Sc1 shares edges with 12 Sc, and corners with 6 Sc (Sc–As/Se/Te–Sc 180°). Through its 2 As, 3 Te and 1 Se, Sc2 shares edges with 12 Sc, and corners with 6 Sc (Sc–As/Se/Te–Sc 180°).", "The formation energy is relative to hcp Sc (ferromagnetic in r²SCAN, unlike the real metal; the moments lower that metal by about 40 meV per Sc atom), black As (not its usual form), trigonal Te and trigonal Se.", "No lower state came from starting with parallel spins."]}, "run_times": {"relaxation_and_ground_state": ["The learned potential PET-MAD, first guess at the structure, which DFT may not use (8 atoms): 9 s on 4 vCPUs (Intel Xeon).", "r²SCAN single point, 4 runs (8 atoms): from 12 s (168 k-points, light settings) to 18 s (168 k-points, spin-polarised, light settings) on 4 vCPUs (AMD EPYC), summing to 59 s.", "r²SCAN single point (8 atoms, 480 k-points): 11 s on 16 vCPUs (AMD EPYC).", "r²SCAN relaxation (8 atoms, 224 k-points, 5 steps): 11 s on 16 vCPUs (AMD EPYC).", "r²SCAN single point with band energies (8 atoms, 240 k-points, bands at 354 k-points): 12 s on 16 vCPUs (AMD EPYC).", "r²SCAN single point with density of states (8 atoms, 96 k-points, 768-point k-mesh for the density of states): 10 s on 16 vCPUs (AMD EPYC).", "r²SCAN+SOC single point with density of states (8 atoms, 96 k-points, 768-point k-mesh for the density of states): 32 s on 16 vCPUs (AMD EPYC).", "Together these used 25 vCPU-minutes."]}}